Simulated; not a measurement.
{"formula": "Ni3RuB2", "space_group": "C2/m", "property": "relaxed structure and formation energy", "method": {"name": "r²SCAN", "program": "dft", "known_error": "On alloys and other crystals with few anions or none in our tests, it missed measured formation enthalpies by 0.05 eV per atom and volumes by 1.5% on average. Its competing phases and elements may have used any of our builds. Put on one zero, their energies agreed within 0.13 meV per atom in nine of ten, but about one magnetic run in fifty ended in another state."}, "notes": ["A learned potential took the relaxation's first steps, and DFT finished it. No distortion of lower symmetry was looked for, except any that an order of spins or orbitals brings, so the crystal may be unstable against one.", "The hull is built from a list of measured and predicted phases of these elements, in the same method. Most of those were relaxed by a learned potential and then loosely by DFT, which in a few left the potential's cell as it was.", "In our tests the cohesive energies of 22 transition metals missed by 0.4 eV per atom on average, and a compound carries its elements' errors in proportion.", "The states at the Fermi level are averaged over about 0.1 eV.", "A label such as Ni1 counts that element's sites, in the structure's order.", "Our list of phases has no other structure of this formula, so none was compared."], "values": {"formation_energy_eV_per_atom": -0.199, "energy_above_hull_meV_per_atom": 80, "cohesive_energy_eV_per_atom": 5.64, "band_gap_eV": 0.0, "states_at_fermi_level_per_eV_per_atom": 0.67, "unenhanced_sommerfeld_coefficient_mJ_per_K2_per_mol_of_atoms": 1.58, "density_g_per_cm3": 8.86, "volume_Å3_per_atom": 9.34, "magnetic_order": "none", "dimensions_of_bonding": 3, "is_polar": false, "nearest_neighbours_Å": {"B–B": 1.88, "Ni–B": 2.0, "Ru–B": 2.22}, "neighbours": {"Ni1": "5 B (2 at 2.03, 2 at 2.22 and 1 at 2.49 Å), 7 Ni at 2.45 to 2.69 Å and 1 Ru at 2.72 Å", "Ni2": "4 B (3 at 2.01 and 1 at 2.29 Å), 5 Ni (2 at 2.36, 1 at 2.43 and 2 at 2.45 Å) and 3 Ru (2 at 2.62 and 1 at 2.72 Å)", "Ni3": "3 B (2 at 2.00 and 1 at 2.54 Å, the nearest two 90° apart), 6 Ni at 2.42 to 2.69 Å and 3 Ru (2 at 2.63 and 1 at 2.72 Å)", "Ru": "5 B (2 at 2.22, 2 at 2.25 and 1 at 2.58 Å), 7 Ni (2 at 2.62, 2 at 2.63 and 3 at 2.72 Å) and 4 Ru (2 at 2.74 and 2 at 2.84 Å)", "B1": "6 Ni (4 at 2.00 to 2.01 and 2 at 2.29 to 2.49 Å) and 3 Ru (2 at 2.22 and 1 at 2.58 Å)", "B2": "1 B at 1.88 Å, 6 Ni (5 at 2.01 to 2.22 and 1 at 2.54 Å) and 2 Ru at 2.25 Å"}, "lowest_mixture_of_other_formulas": [{"formula": "Ni3B", "space_group": "Pnma", "share_of_atoms": 0.667, "formation_energy_eV_per_atom": -0.241, "structure_is_from": "the Materials Project"}, {"formula": "RuB", "space_group": "P-6m2", "share_of_atoms": 0.333, "formation_energy_eV_per_atom": -0.356, "structure_is_by_analogy": true}], "energy_above_that_mixture_meV_per_atom": 80}, "structure": {"cell": {"a": 13.508, "b": 2.841, "c": 6.192, "beta": 109.44}, "sites": [["Ni", "4i", 0.0195, 0, 0.3117], ["Ni", "4i", 0.3242, 0, 0.5571], ["Ni", "4i", 0.407, 0, 0.9717], ["Ru", "4i", 0.1934, 0, 0.8096], ["B", "4i", 0.1856, 0, 0.2206], ["B", "4i", 0.4312, 0, 0.396]], "relaxed_in": "r²SCAN", "before_relaxation": {"source": "a calculated one from the Alexandria database", "space_group": "C2/m", "cell": {"a": 13.716, "b": 2.835, "c": 6.311, "beta": 109.8}, "sites": [["Ni", "4i", 0.0178, 0, 0.311], ["Ni", "4i", 0.3248, 0, 0.5579], ["Ni", "4i", 0.4068, 0, 0.9694], ["Ru", "4i", 0.1933, 0, 0.81], ["B", "4i", 0.1882, 0, 0.2221], ["B", "4i", 0.4311, 0, 0.4006]]}}, "notes_on_the_results": {"notes": ["The formation energy is relative to ferromagnetic fcc Ni, hcp Ru and α-rhombohedral B.", "No lower state came from starting with parallel or opposed spins."]}, "run_times": {"relaxation_and_ground_state": ["The learned potential PET-OMat, first guess at the structure, which DFT may not use (12 atoms): 8 s on 4 vCPUs (AMD EPYC).", "r²SCAN single point, 3 runs (12 atoms): from 9 s (288 k-points, light settings) to 12 s (96 k-points, spin-polarised) on 4 vCPUs (AMD EPYC), summing to 31 s.", "r²SCAN single point, 9 runs: from 6 s (12 atoms, 288 k-points, spin-polarised, light settings) to 44 s (24 atoms, 144 k-points, spin-polarised, light settings) on 16 vCPUs, summing to 2.6 min.", "r²SCAN relaxation (12 atoms, 405 k-points, 7 steps): 13 s on 16 vCPUs (Intel Xeon).", "r²SCAN single point with band energies (12 atoms, 405 k-points, bands at 577 k-points): 27 s on 16 vCPUs (Intel Xeon).", "Together these used 54 vCPU-minutes."]}}